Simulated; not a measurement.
{"material": "amorphous SiO₂/largely crystalline HfO₂ with an oxide layer of Ge", "family": "dipole layers between amorphous silica and largely crystalline hafnia", "design": {"dopant": "Ge", "codopant": null, "share": 50}, "added_cations_1e14_per_cm2": {"Ge": 7.26}, "method": "Learned potentials made this structure. NEP89 quenched the two films, and PET-MAD relaxed them, and then, with every mass set to 25 u, melted the middle of the stack at 5000 K, held it at 3200 K for 4.5 ps, cooled it to 1400 K in 9 ps and then to 100 K, and relaxed it. r²SCAN at 500 eV (PAW, Γ point, dipole correction) then relaxed it for up to 12 steps, towards 0.12 eV/Å. Atoms tagged 0 stayed where the potentials put them, and those tagged 2 moved as one body. The undoped stacks' and crystalline oxides' values were calculated beforehand in the DFT code, with the same PAW files. A threshold shift is the vacuum step of a blank, which is the same stack with a layer of HfO₂, less this stack's.", "check_against_measurements": "This method missed its check: for six elements, differences between mean shifts were 0.32 V off, where 0.25 was allowed and predicting no change gives 0.44. That supports a large change's direction, and not its size. The other quantities are unchecked. No measured shift was compared for Ge.", "limits": "There is no silicon channel, gate metal or fixed charge, and the layer was put at the interface by hand. The potentials have no explicit long-range electrostatics. PET-MAD's energies favour large dipoles more than r²SCAN's do, so it probably exaggerates differences between layers. The slab's free faces can set its gap. The melt's height is fixed by an assumed volume for each oxide, which the added thickness mostly repeats.", "note": "This is one small glass. Its step scatters from glass to glass by 0.6 to 1.2 V, depending on the layer, so only the mean of many is a prediction. A state's shares are as the DFT code divides it among the atoms, and another division would give other shares.", "zero_of_the_shifts": "The blank only adds HfO₂ to HfO₂, which should shift nothing, yet its vacuum step lies 0.26 ± 0.05 V from that of the stack with no layer, for an unknown cause. So the zero of these shifts is unsure by about that much, and those from the blank were mostly more negative than the measured ones.", "threshold_shift_of_all_cells_V": {"mean": 0.011, "standard_error": 0.078, "cells": 122, "mean_from_the_stack_with_no_layer": 0.277}, "r2SCAN": {"vacuum_step_hafnia_less_silica_eV": -1.441, "slab_gap_eV": 3.991, "highest_filled_state_shares": {"Si": 0.0, "O": 0.96, "Hf": 0.03, "Ge": 0.01}, "lowest_empty_state_shares": {"Si": 0.03, "O": 0.58, "Hf": 0.07, "Ge": 0.32}, "threshold_shift_V": -0.701, "largest_force_left_eV_per_angstrom": 0.101, "dopants": {"Ge": {"effective_coordination_number": 4.01, "oxygen_bond_angstrom": 1.776, "share_of_its_oxygens_on_Si": 0.32, "share_of_its_oxygens_on_Hf": 0.61}}, "Si_O_Si_bridges": 42, "oxygens_on_one_Si": 12, "O_O_bonds": 0}, "structure_from_the_learned_potentials": {"cell_angstrom": [10.5, 10.5, 29.0], "elements": "Si Si O O O Si O Si Si O O Si O O Si O O O O O O Si O O Si Si Si Si O O O Si O O O O Si O Si O O O O O Si O O O Si O O Si O Si O O Si O O O Si O Si O O O O O Si O Si O Hf O Hf O O O O O O O O O Hf Hf Hf Hf O O O O O O O Hf Hf Hf O O O O O Hf Hf O O O O Hf O Hf O O O Hf O Hf Hf O Hf O O Hf O O O O Hf Hf Hf O Hf O O O O O Hf O Hf O O O O Ge Ge O O O O Ge Ge O O O O Ge O O O O O O Ge Ge O Ge", "tags": "110100111011100001001011010000100110001000000011011111000101111100111011111111111121212121222112112221222221222212122122121212212121112121111222111111111111111111111111", "positions_angstrom": [[9.415, 6.934, 11.406], [5.764, 7.58, 9.477], [6.332, 1.3, 5.125], [4.763, 8.04, 13.438], [5.314, 8.679, 8.333], [4.929, 1.329, 5.979], [4.316, 2.611, 11.221], [7.949, 4.498, 10.442], [10.415, 3.373, 12.11], [9.841, 3.925, 6.852], [6.461, 4.209, 11.094], [7.566, 0.777, 12.465], [2.301, 1.321, 9.998], [1.359, 10.039, 5.372], [8.41, 9.022, 7.319], [3.289, 8.158, 5.552], [5.456, 6.79, 6.348], [8.302, 6.073, 10.572], [3.045, 9.826, 7.565], [9.927, 9.384, 6.89], [4.556, 6.608, 9.935], [8.284, 3.799, 7.314], [10.315, 0.258, 9.632], [8.7, 1.31, 13.481], [10.483, 0.13, 6.017], [3.184, 0.298, 13.665], [7.74, 1.018, 5.9], [6.879, 6.454, 7.043], [4.402, 2.863, 6.059], [0.426, 1.409, 6.887], [0.293, 1.974, 11.425], [3.821, 6.833, 6.331], [3.861, 0.31, 5.289], [5.156, 3.96, 13.506], [7.604, 7.319, 12.816], [8.003, 7.577, 6.714], [0.567, 2.962, 7.279], [3.082, 6.84, 7.81], [0.718, 1.622, 9.915], [7.867, 2.301, 6.886], [8.279, 9.181, 8.911], [9.19, 0.723, 5.146], [6.716, 6.516, 8.662], [3.444, 5.372, 5.705], [4.472, 10.071, 8.338], [1.948, 3.514, 6.704], [6.455, 1.919, 12.379], [4.52, 0.17, 9.826], [2.856, 9.693, 5.935], [2.323, 6.66, 12.425], [8.999, 3.739, 11.427], [3.507, 5.812, 8.993], [6.21, 8.387, 10.819], [5.573, 3.238, 12.065], [8.104, 3.951, 8.906], [0.556, 2.949, 8.897], [3.469, 4.04, 6.654], [3.663, 0.192, 12.121], [7.447, 10.14, 6.681], [6.759, 10.002, 13.279], [5.224, 4.933, 14.844], [2.455, 1.77, 13.608], [1.558, 5.8, 11.297], [0.328, 6.612, 10.665], [3.98, 4.497, 8.16], [5.157, 0.792, 7.513], [2.391, 5.344, 10.002], [8.09, 0.288, 11.047], [3.687, 1.142, 10.816], [7.414, 4.981, 6.618], [9.086, 9.81, 10.185], [9.376, 8.566, 11.182], [7.604, 6.578, 19.676], [2.466, 0.074, 19.983], [7.701, 1.437, 19.798], [9.301, 5.345, 19.975], [0.841, 1.055, 15.501], [7.902, 4.198, 14.025], [9.677, 6.178, 12.859], [0.874, 10.413, 18.161], [5.826, 5.235, 19.452], [4.822, 0.337, 18.503], [2.383, 9.538, 23.866], [1.698, 7.004, 15.588], [2.381, 2.853, 22.34], [2.076, 5.443, 16.638], [5.88, 8.102, 22.346], [9.37, 9.339, 18.525], [4.131, 6.699, 21.86], [5.911, 2.307, 20.317], [9.383, 9.534, 23.871], [7.631, 9.221, 22.053], [2.38, 1.477, 23.813], [9.348, 7.836, 20.18], [6.261, 9.422, 16.154], [4.133, 0.188, 23.438], [2.896, 7.494, 14.074], [9.35, 3.985, 18.451], [2.382, 6.728, 23.816], [0.632, 9.221, 22.05], [0.634, 6.7, 21.859], [1.803, 3.728, 15.736], [0.631, 3.971, 22.048], [5.881, 2.854, 22.341], [7.632, 0.187, 23.439], [2.379, 4.286, 23.867], [7.63, 6.701, 21.86], [2.945, 5.701, 18.425], [4.13, 1.45, 21.857], [7.632, 5.437, 23.439], [0.634, 1.449, 21.855], [9.382, 2.853, 22.34], [6.835, 1.739, 15.285], [5.883, 4.282, 23.87], [5.951, 7.916, 20.112], [4.131, 5.437, 23.441], [7.633, 1.449, 21.856], [5.793, 9.195, 18.133], [0.632, 5.437, 23.438], [9.382, 6.724, 23.813], [0.496, 6.543, 19.688], [4.132, 3.972, 22.052], [0.643, 8.065, 18.397], [9.382, 8.103, 22.344], [2.313, 7.735, 20.216], [4.135, 9.224, 22.049], [9.382, 1.473, 23.809], [0.2, 2.38, 18.07], [2.383, 8.104, 22.343], [4.067, 1.68, 19.683], [0.632, 0.188, 23.436], [7.88, 7.885, 18.025], [4.217, 6.8, 19.394], [9.53, 0.209, 19.975], [5.881, 9.531, 23.875], [3.634, 8.555, 18.279], [9.382, 4.284, 23.868], [2.29, 2.655, 20.203], [7.055, 6.545, 16.566], [3.797, 5.648, 15.129], [0.769, 1.326, 19.766], [5.883, 1.472, 23.808], [7.632, 3.972, 22.05], [5.879, 6.723, 23.816], [7.349, 10.172, 18.997], [5.91, 3.919, 18.175], [6.193, 8.279, 12.569], [4.445, 0.514, 14.672], [0.406, 5.26, 17.997], [5.44, 7.129, 17.668], [2.421, 9.441, 14.056], [8.304, 2.613, 14.654], [8.25, 6.005, 13.924], [7.861, 5.335, 17.913], [6.329, 6.127, 14.626], [8.713, 6.653, 15.466], [10.4, 3.153, 13.739], [10.189, 1.301, 16.746], [9.236, 2.768, 16.142], [9.375, 2.726, 20.161], [1.133, 4.381, 11.924], [5.881, 4.541, 16.397], [7.425, 2.917, 18.34], [9.041, 0.044, 16.944], [1.295, 2.513, 14.646], [2.102, 9.18, 18.891], [4.409, 3.088, 18.266], [6.098, 0.185, 14.99]]}, "structure_after_r2SCAN": {"cell_angstrom": [10.5, 10.5, 29.0], "elements": "Si Si O O O Si O Si Si O O Si O O Si O O O O O O Si O O Si Si Si Si O O O Si O O O O Si O Si O O O O O Si O O O Si O O Si O Si O O Si O O O Si O Si O O O O O Si O Si O Hf O Hf O O O O O O O O O Hf Hf Hf Hf O O O O O O O Hf Hf Hf O O O O O Hf Hf O O O O Hf O Hf O O O Hf O Hf Hf O Hf O O Hf O O O O Hf Hf Hf O Hf O O O O O Hf O Hf O O O O Ge Ge O O O O Ge Ge O O O O Ge O O O O O O Ge Ge O Ge", "tags": "110100111011100001001011010000100110001000000011011111000101111100111011111111111121212121222112112221222221222212122122121212212121112121111222111111111111111111111111", "positions_angstrom": [[9.33, 6.935, 11.37], [5.74, 7.567, 9.467], [6.332, 1.3, 5.125], [4.598, 8.048, 13.383], [5.314, 8.679, 8.333], [4.929, 1.329, 5.979], [4.184, 2.596, 11.109], [7.846, 4.501, 10.417], [10.295, 3.369, 12.049], [9.841, 3.925, 6.852], [6.336, 4.191, 10.991], [7.421, 0.764, 12.409], [2.208, 1.22, 9.989], [1.359, 10.039, 5.372], [8.41, 9.022, 7.319], [3.289, 8.158, 5.552], [5.456, 6.79, 6.348], [8.164, 6.079, 10.61], [3.045, 9.826, 7.565], [9.927, 9.384, 6.89], [4.541, 6.584, 9.933], [8.284, 3.799, 7.314], [10.246, 0.255, 9.611], [8.521, 1.306, 13.456], [10.483, 0.13, 6.017], [3.016, 0.241, 13.59], [7.74, 1.018, 5.9], [6.879, 6.454, 7.043], [4.402, 2.863, 6.059], [0.426, 1.409, 6.887], [0.178, 1.96, 11.391], [3.821, 6.833, 6.331], [3.861, 0.31, 5.289], [4.958, 3.916, 13.361], [7.495, 7.386, 12.857], [8.003, 7.577, 6.714], [0.567, 2.962, 7.279], [3.082, 6.84, 7.81], [0.651, 1.608, 9.899], [7.867, 2.301, 6.886], [8.279, 9.181, 8.911], [9.19, 0.723, 5.146], [6.716, 6.516, 8.662], [3.444, 5.372, 5.705], [4.472, 10.071, 8.338], [1.948, 3.514, 6.704], [6.322, 1.908, 12.274], [4.491, 0.161, 9.819], [2.856, 9.693, 5.935], [2.185, 6.653, 12.321], [8.869, 3.726, 11.406], [3.49, 5.806, 8.983], [6.152, 8.388, 10.808], [5.437, 3.22, 11.943], [8.104, 3.951, 8.906], [0.556, 2.949, 8.897], [3.469, 4.04, 6.654], [3.632, 0.163, 12.095], [7.447, 10.14, 6.681], [6.57, 10.015, 13.213], [4.992, 4.882, 14.689], [2.265, 1.692, 13.486], [1.439, 5.78, 11.197], [0.197, 6.576, 10.568], [3.98, 4.497, 8.16], [5.157, 0.792, 7.513], [2.321, 5.355, 9.933], [8.008, 0.269, 11.022], [3.603, 1.098, 10.782], [7.414, 4.981, 6.618], [9.039, 9.812, 10.192], [9.326, 8.57, 11.195], [7.329, 6.443, 19.488], [2.177, -0.085, 19.774], [7.418, 1.297, 19.587], [9.03, 5.206, 19.783], [0.558, 0.959, 15.311], [7.716, 4.189, 13.905], [9.568, 6.181, 12.821], [0.586, 10.286, 17.931], [5.53, 5.104, 19.26], [4.517, 0.218, 18.256], [2.093, 9.37, 23.654], [1.463, 6.941, 15.447], [2.091, 2.685, 22.129], [1.807, 5.351, 16.47], [5.59, 7.934, 22.134], [9.07, 9.211, 18.314], [3.841, 6.531, 21.648], [5.621, 2.152, 20.104], [9.093, 9.366, 23.659], [7.341, 9.053, 21.842], [2.09, 1.309, 23.601], [9.062, 7.7, 19.972], [6.068, 9.346, 16.006], [3.843, 0.02, 23.226], [2.718, 7.454, 13.99], [9.076, 3.85, 18.252], [2.092, 6.56, 23.604], [0.342, 9.053, 21.838], [0.344, 6.532, 21.647], [1.66, 3.577, 15.662], [0.341, 3.803, 21.836], [5.591, 2.686, 22.129], [7.342, 0.019, 23.227], [2.089, 4.118, 23.655], [7.34, 6.533, 21.648], [2.666, 5.568, 18.25], [3.84, 1.282, 21.645], [7.342, 5.269, 23.227], [0.344, 1.281, 21.643], [9.092, 2.685, 22.128], [6.572, 1.739, 15.176], [5.593, 4.114, 23.658], [5.664, 7.773, 19.921], [3.841, 5.269, 23.229], [7.343, 1.281, 21.644], [5.498, 9.076, 17.95], [0.342, 5.269, 23.226], [9.092, 6.556, 23.601], [0.209, 6.412, 19.481], [3.842, 3.804, 21.84], [0.351, 7.938, 18.192], [9.092, 7.935, 22.133], [2.026, 7.598, 20.008], [3.845, 9.056, 21.837], [9.092, 1.305, 23.597], [-0.042, 2.262, 17.901], [2.093, 7.936, 22.131], [3.788, 1.551, 19.455], [0.342, 0.02, 23.225], [7.601, 7.758, 17.85], [3.933, 6.67, 19.212], [9.249, 0.066, 19.762], [5.591, 9.363, 23.663], [3.352, 8.415, 18.073], [9.092, 4.116, 23.656], [2.007, 2.501, 19.995], [6.792, 6.433, 16.405], [3.564, 5.589, 14.976], [0.494, 1.169, 19.567], [5.593, 1.304, 23.596], [7.342, 3.804, 21.839], [5.589, 6.555, 23.604], [7.053, 10.02, 18.834], [5.636, 3.802, 17.975], [6.051, 8.27, 12.55], [4.205, 0.463, 14.683], [0.125, 5.143, 17.792], [5.168, 7.012, 17.482], [2.22, 9.39, 13.923], [8.039, 2.612, 14.572], [8.115, 5.987, 13.839], [7.57, 5.201, 17.754], [6.093, 6.073, 14.476], [8.523, 6.551, 15.418], [10.264, 3.177, 13.668], [9.933, 1.202, 16.577], [9.002, 2.734, 16.034], [9.083, 2.576, 19.953], [1.013, 4.365, 11.818], [5.631, 4.438, 16.214], [7.134, 2.783, 18.141], [8.72, 0.01, 16.795], [1.109, 2.423, 14.53], [1.81, 9.039, 18.666], [4.138, 2.962, 18.049], [5.878, 0.162, 14.907]]}, "run_times": ["melt and quench of 2 cells with the learned potential PET-MAD, 64 runs (168 atoms): 2,081 to 5,471 s each on 4 vCPUs (AMD EPYC, Intel Xeon).", "r²SCAN relaxation, 127 runs (168 atoms): 105 to 749 s each on 16 vCPUs (AMD EPYC, Intel Xeon).", "HSE06 single point, 4 runs (168 atoms): 431 to 1,491 s each on 16 vCPUs (AMD EPYC, Intel Xeon)."]}